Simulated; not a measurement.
{"property": "adsorption energy", "adsorbate": "CF2", "adsorbate_name": "difluorocarbene", "adsorbate_formula": "CF2", "surface": "bare Mo(110)", "series": ["Adsorption of CFx on bare Mo(110), changing the number of F", "Adsorption of CF2 on the close-packed faces of bare metals, changing the metal", "Adsorption of CF2 on the metals, nitrides and oxides that meet in selective deposition, changing the surface"], "definition": "The energy of the slab with one adsorbate, less those of the relaxed clean slab and the free adsorbate, so that a negative one means binding. It has no zero-point, thermal or spin–orbit term.", "method": "Plane-wave PAW DFT, with a dipole correction and Gaussian smearing of 0.2 eV, extrapolated to none. r²SCAN+rVV10 relaxed the slabs at a cutoff of 570 eV with a Γ-centred 3×3 mesh. rev-vdW-DF2 and vdW-DF2 each relaxed the lowest structure and its references again, with no search of its own (so a looser form may be lower in it) and with the slab scaled to its own lattice, at 510 eV (570 for vdW-DF2). The free adsorbate is in a box, at Γ with 0.01 eV of smearing. The DFT code's cutoffs are the middle of a smooth edge, and its single points have its search for lower electronic states. The slab's runs have no spin.", "slab": "The slab was cut from the bulk crystal, with 4 atomic layers. The lowest 2 are held at the bulk's places. Its cell has 64 Mo, and one adsorbate on one side, which is 0.89 per nm².", "search": "The learned potential PET-MAD with D3 and another learned potential proposed poses from 208 starts and 24 further moves. DFT took a few steps in 15 trials, and went on to relax 3. The search was for the whole molecule, and didn't look for its reactions, whose products may lie much lower. Starts were put in contact, so a barrier may lie between the gas and a structure here.", "known_errors": "Against 21 measured energies of atoms, CH₃, CO and NO on late transition metals, most at a higher coverage than ours, r²SCAN+rVV10 failed our check. It missed them by 0.55 eV on average (23% of their mean), always binding too strongly, and changes between like cases by 0.14 eV (38%). The other methods' errors in the energies were 20% in rev-vdW-DF2, 8% in vdW-DF2 and 8% in RPBE. For CO and NO alone r²SCAN+rVV10's error was 51%, and it put CO on another site on 4 of 5 metals where it is measured on top. None of those adsorbates had F. Against the RPA on its own structures, on Cu, Ru, Mo and TiN, r²SCAN+rVV10 bound molecules more strongly by 0.42 eV on average (44%, in 38 cases), and atoms and radicals by 0.45 eV (12%, in 17). rev-vdW-DF2 did so by 21% and 13%. In 70 random cases, two searches that were at least as thorough as this one differed by over 0.05 eV in five (by up to 1.2 eV, or about 50%), and in a sixth only one of them found a minimum with the molecule whole. So a lower structure is missed in a few per cent or more. In 25 cases, 1.3 to 2 times the area moved the energy by 0.02 eV on average (1%), and 0.19 at most. On ten metallic faces two more held layers moved CO's and O's energies by 0.06 eV on average (2%), and by 0.13 at most.", "adsorption_energy_eV": {"r²SCAN+rVV10": -2.7, "rev-vdW-DF2": -2.48, "vdW-DF2": -2.01}, "agreement": "The 3 functionals agree on the sign. They span 0.69 eV, or 26% of r²SCAN+rVV10's value.", "lower_product_from_another_start": {"about": "So in r²SCAN+rVV10 the whole adsorbate is at best metastable. The barrier to this wasn't calculated and may be high, and other products may lie lower.", "binding": "It is split into CF (bonded to the surface's Mo) and F (bonded to the surface's Mo). Within the adsorbate 1 C–F bond opened.", "energy_from_the_same_zero_eV": {"r²SCAN+rVV10": -5.26, "rev-vdW-DF2": -4.87, "vdW-DF2": -4.49}}, "in_r²SCAN+rVV10": {"geometry": {"about": "A bond here is a distance within 0.4 Å of the sum of two covalent radii, or 0.3 Å with H.", "binding": "Its C is bonded to 3 Mo of the surface; 2 of its F are each bonded to 1 Mo of the surface.", "bonds_to_the_surface": {"adsorbate C (which had bonds to 2 F) to surface Mo": {"ang": [2.06, 2.41, 2.41], "bond_index_ICOBI": [0.76, 0.3, 0.3]}, "adsorbate F (which had bonds to 1 C) to surface Mo": {"ang": [2.39, 2.39], "bond_index_ICOBI": [0.12, 0.12]}}, "height_of_its_lowest_C_over_the_outermost_Mo_ang": 1.59, "its_most_changed_bonds_free_and_adsorbed_ang": {"C–F": [[1.305, 1.409], [1.305, 1.408]]}, "angles_free_and_adsorbed_deg": {"at its bonded C": [[104.5], [101.4]]}, "largest_move_in_the_slab_but_for_H_ang": {"Mo": 0.13}, "shortest_distance_to_its_periodic_images_ang": 9.79}, "parts_of_the_energy_eV": {"straining_the_slab": 0.13, "straining_the_adsorbate": 0.38, "joining_the_two_in_those_shapes": -3.21}, "rVV10's_term_within_the_whole_eV": -0.23, "bader_charges_e": {"net_on_the_adsorbate's_atoms": -0.9, "at_its_closest_bonds_before_and_after": {"adsorbate C (which had bonds to 2 F)": [1.37, 0.42], "adsorbate F (which had bonds to 1 C)": [-0.69, -0.66], "surface Mo": [-0.07, 0.3]}}, "dipole_of_the_free_adsorbate_debye": 0.68, "work_function_clean_and_covered_eV": [4.74, 4.77], "d_band_centre_of_the_clean_site_from_the_fermi_level_eV": {"Mo": -0.22}, "vibrations": {"about": "Harmonic and unscaled. The slab is fixed but for atoms bonded to the adsorbate (unless 6.5 or more times as heavy as their partner), so some modes are partly the slab's. The zero-point change is with all of it fixed. The adsorbed list has only modes with over 12% of their kinetic energy on the adsorbate. Modes against the surface are rough, and those under 100 cm⁻¹ aren't listed.", "free_per_cm": [1214, 1086, 669], "adsorbed_per_cm": [891, 789, 542, 329, 282, 237, 167, 118, 101], "change_of_zero_point_energy_on_adsorption_eV": 0.03}, "structure": {"about": "In Å, from the slab's nearest atom, with z along the outward normal.", "cell_ang": [[10.891, 0.0, 0.0], [-3.63, 10.268, 0.0], [0.0, 0.0, 24.0]], "adsorbate": ["C 1.15 -0.81 1.51", "F 0.92 -1.99 2.25", "F 2.19 -0.21 2.25"], "nearest_atoms_of_the_slab": ["Mo 0.00 0.00 0.00", "Mo 2.84 -0.08 -0.04", "Mo 1.03 -2.65 -0.04", "Mo 3.76 -2.66 -0.11", "Mo 1.88 2.53 -0.11", "Mo -1.76 -2.62 -0.11", "Mo 1.88 -1.33 -2.20", "Mo 5.53 -0.06 -0.09", "Mo 1.90 -5.20 -0.09", "Mo -2.66 -0.05 -0.08"]}}, "as_the_other_functionals_relaxed_it": {"rev-vdW-DF2": {"lattice_longer_by_percent": 0.1, "bond_from_its_C_to_Mo_ang": 2.07}, "vdW-DF2": {"lattice_longer_by_percent": 2.7, "bond_from_its_C_to_Mo_ang": 2.1}}, "orbital_levels_from_the_vacuum_eV": {"about": "An empty level within 1.2 eV of the vacuum is left out.", "r²SCAN+rVV10": {"free_adsorbate": {"highest_filled": -7.59, "lowest_empty": -3.33}}}, "runs_below": "They are those on the slab with its adsorbate, and any that ran out of memory. The references' had like inputs, and are left out with their warnings. The first steps were stopped after six on purpose, which the DFT code can call a failure.", "run_times": ["relaxations with a learned potential, and not DFT (67 atoms): 20 s on one shared H100.", "search for poses with the learned potential PET-MAD-S 1.6.0 and D3 (67 atoms): 662 s on 16 vCPUs (AMD EPYC).", "r²SCAN+rVV10 first steps from several poses in the DFT code, 5 runs (67 atoms): 430 to 1,649 s each on 8 vCPUs (AMD EPYC).", "r²SCAN+rVV10 relaxation, 3 runs (67 atoms): 183 to 1,128 s each on 8 vCPUs (AMD EPYC, Intel Xeon).", "r²SCAN+rVV10 forces at displaced structures, for vibrations, in the DFT code (67 atoms): 3,545 s on 8 vCPUs (AMD EPYC).", "r²SCAN+rVV10 single point, 2 runs (67 atoms): 374 to 770 s each on 8 vCPUs (AMD EPYC).", "rev-vdW-DF2 relaxation, 2 runs (67 atoms): 259 to 282 s each on 8 vCPUs (AMD EPYC).", "rev-vdW-DF2 single point, 2 runs (67 atoms): 137 to 145 s each on 8 vCPUs (Intel Xeon).", "vdW-DF2 relaxation, 2 runs (67 atoms): 451 to 461 s each on 8 vCPUs (AMD EPYC, Intel Xeon).", "vdW-DF2 single point, 2 runs (67 atoms): 138 s each on 8 vCPUs (AMD EPYC)."]}